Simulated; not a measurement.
{"formula": "SrF2", "space_group": "Fm-3m", "property": "phonon spectrum", "method": {"name": "harmonic phonons by finite displacements in r²SCAN", "program": "The DFT code for the forces and phonopy 4.13 for the interpolation, with our own scripts for the force constants and sums", "known_error": "In our tests of r²SCAN on insulators without moments, the highest optical frequency at Γ, without any longitudinal shift, was typically 1.3% from the measured one (91 crystals) and the entropy at 298 K 1.2% (62), with nine in ten within about 6 and 4%, but one soft polar mode was 30% too low."}, "notes": ["The force constants are from frozen waves at 11 distinct wavevectors, on a superlattice that is at least 20 Å across.", "The LO–TO splitting is from Born charges and ε∞ found by perturbation theory with r²SCAN.", "The optical frequencies at Γ are without the shift of the longitudinal modes.", "The sums over the modes are given whether or not the crystal survives to each temperature, and leave out anharmonicity and thermal expansion.", "An instability between the calculated wavevectors could be missed, as could a weak one to a uniform strain.", "The Debye temperature is that of a Debye spectrum with the same mean frequency, and can lie far from the usual one, which rests on the sound waves.", "The dispersion's lines are in the reciprocal axes of the conventional cell, and run from Γ up to the wave that doubles the primitive cell. A point with * is interpolated, which is least sure for the lowest branches, and can make a real mode imaginary. At ζ = 0 the longitudinal modes have their shift for that direction.", "The remaining notes are on the crystal's structure and ground state.", "The gap of a halide in r²SCAN is typically 25 to 35% too narrow, by our tests."], "values": {"has_imaginary_modes": false, "highest_frequency_cm-1": 388, "optical_frequencies_at_gamma_cm-1": [221, 221, 221, 288, 288, 288], "highest_longitudinal_frequency_at_gamma_cm-1": 388, "frequencies_at_zone_boundary_cm-1": {"L": [94, 94, 193, 246, 246, 256, 256, 277, 313], "X": [128, 128, 161, 192, 192, 209, 288, 288, 355]}, "dispersion_cm-1": {"(ζ, 0, 0)": {"ζ = 0": [0, 0, 0, 221, 221, 288, 288, 288, 388], "ζ = 1/4*": [40, 40, 76, 219, 219, 275, 289, 289, 384], "ζ = 1/2": [79, 79, 143, 211, 211, 239, 289, 289, 374], "ζ = 3/4*": [112, 112, 189, 191, 200, 200, 288, 288, 362], "ζ = 1": [128, 128, 161, 192, 192, 209, 288, 288, 355]}, "(ζ, ζ, 0)": {"ζ = 0": [0, 0, 0, 221, 221, 288, 288, 288, 388], "ζ = 1/4": [58, 58, 102, 216, 231, 275, 277, 289, 373], "ζ = 1/2": [98, 120, 169, 203, 241, 246, 255, 295, 340], "ζ = 3/4": [121, 160, 165, 193, 207, 210, 278, 291, 343], "ζ = 1": [128, 128, 161, 192, 192, 209, 288, 288, 355]}, "(ζ, ζ, ζ)": {"ζ = 0": [0, 0, 0, 221, 221, 288, 288, 288, 388], "ζ = 1/8*": [36, 36, 64, 223, 223, 285, 286, 286, 380], "ζ = 1/4*": [67, 67, 125, 228, 228, 277, 278, 278, 361], "ζ = 3/8*": [87, 87, 174, 237, 237, 266, 266, 273, 333], "ζ = 1/2": [94, 94, 193, 246, 246, 256, 256, 277, 313]}}, "density_of_states": {"bin_width_cm-1": 20, "percent_of_modes": [0, 0, 1, 2, 5, 7, 6, 3, 7, 8, 11, 10, 7, 8, 13, 1, 4, 5, 2, 0]}, "mean_frequency_cm-1": 217, "mean_frequency_by_element_cm-1": {"Sr": 149, "F": 251}, "debye_temperature_of_the_mean_frequency_K": 416, "widest_gap_cm-1": 9, "branch_groups": [{"branches": 8, "range_cm-1": [0, 304], "kinetic_energy_percent": {"F": 64, "Sr": 36}}, {"branches": 1, "range_cm-1": [313, 388], "kinetic_energy_percent": {"F": 91}}], "zero_point_energy_meV_per_atom": 40.3, "vibrational_free_energy_meV_per_atom": {"50 K": 40, "100 K": 38, "200 K": 25, "298 K": 1, "600 K": -112, "1000 K": -321}, "vibrational_entropy_J_per_K_mol_atoms": {"50 K": 1.6, "100 K": 7.0, "200 K": 18.5, "298 K": 27.1, "600 K": 43.6, "1000 K": 56.2}, "isochoric_heat_capacity_J_per_K_mol_atoms": {"50 K": 4.0, "100 K": 12.2, "200 K": 20.2, "298 K": 22.6, "600 K": 24.3, "1000 K": 24.7}, "isochoric_specific_heat_at_298_K_J_per_g_K": 0.539, "mean_on_site_force_constant_N_per_m": {"Sr": 134, "F": 75}, "rms_displacement_along_one_axis_at_298_K_Å": {"Sr": 0.082, "F": 0.1}, "rms_displacement_along_one_axis_at_0_K_Å": {"Sr": 0.039, "F": 0.063}}, "measured": ["The measured heat capacity is 23.33 J/(K·mol of atoms), at 298.15 K (quoted by the CRC Handbook of Chemistry and Physics, 2000).", "The measured standard entropy is 27.37 J/(K·mol of atoms), at 298.15 K (quoted by the CRC Handbook of Chemistry and Physics, 2000).", "A measured heat capacity is at constant pressure, and so tends to lie above one at constant volume. It also includes any share of the spins and of the conduction electrons.", "A measured entropy includes any share of the spins and of the conduction electrons, and what expansion adds, which a value at a fixed volume leaves out.", "Measured: Debye temperature 380 K (from elastic constants, ultrasonic elastic constants at low temperature).", "Measured: Debye temperature 378 K (cubic, single crystal).", "Measured: Debye temperature 380 K.", "Measured: heat capacity 70 J/(mol K), or 23.33 J/(K·mol of atoms) (298 K).", "Measured: heat capacity 70 J/(mol K) (298 K).", "Measured: heat capacity 69.9 J/(mol K) (295 K).", "Measured: highest zone-centre phonon 383 cm⁻¹ (fluorite, 300 K).", "Measured: standard entropy 82 J/(mol K), or 27.3 J/(K·mol of atoms) (cubic).", "Measured: standard entropy 82.1 J/(mol K) (298 K).", "Measured: standard entropy 82.13 J/(mol K) (298 K).", "Measured: zone-centre LO phonon 374 cm⁻¹ (infrared absorption).", "Measured: zone-centre LO phonon 381 cm⁻¹ (fluorite, 298 K).", "Measured: zone-centre LO phonon 382 cm⁻¹ (fluorite, 298 K)."], "structure": {"cell": {"a": 5.791}, "sites": [["Sr", "4a", 0, 0, 0], ["F", "8c", 0.25, 0.25, 0.25]], "relaxed_in": "r²SCAN", "starting_structure": "a measured one from the Crystallography Open Database"}, "ground_state": {"method": "r²SCAN", "program": "dft", "energy_above_hull_meV_per_atom": 0, "magnetic_order": "none"}, "notes_on_the_results": {"notes": ["The zone's boundary is listed only where a wave doubles the cell. The softest mode there has 86% of its kinetic energy on Sr and 14% on F, and moves the atoms mostly across the wavevector. Sr moves furthest."]}, "run_times": {"this_property": ["r²SCAN single point, 10 runs: from 4 s (3 atoms, 256 k-points) to 15 s (12 atoms, 64 k-points) on 4 vCPUs (AMD EPYC), summing to 97 s.", "r²SCAN single point, 13 runs (24 atoms, 32 k-points): 9 to 14 s each on 16 vCPUs (AMD EPYC), summing to 2.4 min.", "r²SCAN DFPT permittivity and Born charges with their ground state (3 atoms, 6×6×6 k-mesh, further k-points of its own for the field's response): 7 s on 4 vCPUs (AMD EPYC).", "phonopy, phonon spectrum and thermal properties from given force constants (3 atoms): 2 s on 4 vCPUs (Intel Xeon).", "phonopy, phonon density of states from given force constants (3 atoms): 3 s on 4 vCPUs (Intel Xeon).", "phonopy, phonon dispersion from given force constants (3 atoms): 2 s on 4 vCPUs (Intel Xeon).", "Together these used 46 vCPU-minutes."]}}